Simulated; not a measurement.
{"formula": "CeAg2Ge2", "space_group": "I4/mmm", "property": "optical response and colour of a metal", "method": {"name": "r²SCAN", "program": "dft", "known_error": "In our tests on 21 metals, its reflectance near 633 nm missed the measured one by 4 percentage points in the median, but by 19 to 28 in copper, TiN and AuAl₂, and in an earlier test by 38 in VN."}, "notes": ["The spectrum is that of independent particles, without local fields or spin–orbit coupling. The free electrons' damping isn't calculated, but taken as 0.1 eV. The transitions between bands are smeared by 0.1 eV, and their lifetimes, which would smooth peaks and dips, are left out.", "A reflectance is a flat surface's at normal incidence, and the colour is that of its mirror reflection in daylight. They and ε are means over polarisations. The film is free-standing and has that mean ε, and the sunlight is AM1.5G. The sphere is far smaller than the wavelength, and a value for a range is a mean over photon energy.", "r²SCAN puts the filled d bands of Ag too high, so any transitions from them begin too low, in a true metal by some tenths of an eV. These are the figures of the magnetic order that is given, and can change much with that order. The plasma energy and colour can be far off if the moments are false. Correlation, which makes the electrons of a narrow f band heavier, is left out, so the real plasma energies are probably lower. r²SCAN misplaces the f levels of Ce, so the transitions from or to them are unreliable.", "The lowest plasmon is taken as the first energy at which ε₁ rises through zero with an ε₂ under 2, or under 5 if that zero is sharp. The strongest peak of energy loss can lie far higher. Over 8 eV ε₁ often grazes zero, so the plasmon can be many eV wide, and another zero could have counted. Its energy hasn't been tested against measurement.", "The remaining notes are on the crystal's structure and ground state.", "r²SCAN leaves the 4f electron of trivalent Ce at the Fermi level, which can make an insulator a metal. A partly filled 4f shell has several states in r²SCAN, and a calculation can end in one that is up to 0.1 eV per atom above the lowest.", "r²SCAN can give a metal moments that are too large, or that the real one lacks, and can choose the wrong order."], "caution": "The crystal's structure or ground state is in some doubt; see the notes after the results.", "structure": {"cell": {"a": 4.308, "c": 11.046}, "sites": [["Ce", "2a", 0, 0, 0], ["Ag", "4d", 0, 0.5, 0.25], ["Ge", "4e", 0, 0, 0.3897]], "relaxed_in": "r²SCAN", "starting_structure": "a measured one from the Crystallography Open Database"}, "values": {"unscreened_plasma_energy_of_free_electrons_eV": 3.79, "least_unscreened_plasma_energy_over_polarisations_eV": 3.46, "polarisation_of_plasmon_and_onset": "across c", "lowest_plasmon_eV": 13.51, "interband_onset_eV": null, "reflectance_percent": {"450 nm": 47, "550 nm": 49, "633 nm": 52, "650 nm": 52}, "permittivity_at_633_nm": {"ε1": 0.31, "ε2": 18}, "interband_ε2": {"0.5 eV": 17, "0.75 eV": 40, "1 eV": 39, "1.25 eV": 27, "1.5 eV": 20, "2 eV": 17, "3 eV": 13, "5 eV": 8.7}, "colour_CIELAB": {"L*": 76, "a*": 1, "b*": 2, "C*": 3}, "sunlight_absorbed_by_an_opaque_piece_percent": 46, "daylight_through_a_10_nm_film_percent": 29, "width_of_hyperbolic_range_eV": 0.0, "absorption_of_a_small_sphere_in_water_um2_per_um3": {"400 to 700 nm": 16, "700 to 1350 nm": 6.1}, "mean_interband_ε2_from_800_to_2500_nm": 31}, "ground_state": {"method": "r²SCAN", "program": "dft", "energy_above_hull_meV_per_atom": 0, "magnetic_order": "ferromagnetic", "kind_of_order_is_decided_in_this_method": false}, "notes_on_the_results": {"notes": ["The free electrons' plasma energy is 3.79 eV (3.9 across c and 3.5 along c). The plasmon is given for light polarised across c, where the crystal conducts best. That polarisation's ε₁ first rises through zero at 0.66 eV, but with an ε₂ of 30 that is too damped to count as a plasmon. The lowest zero that is sharp, or has little loss, is the plasmon at 13.51 eV.", "Up to 8 eV, the mean ε₂ of the transitions between bands has a local peak of 43 at 0.9 eV. For light polarised across c, the ε₂ of the transitions between bands is already over 1 at 0.3 eV, the lowest energy that is looked at, so no onset is given. A clear window, in which it stays under 1 just above the plasmon, is looked for only where the plasmon lies under 5 eV.", "At 633 nm, by axis, ε is 4.5 + 16i across c and −8.0 + 20i along c. Depending on the polarisation, it reflects 47% across c and 63% along c, a contrast of 16 points.", "The absorption of a small sphere of it in water has no strong, clear peak between 0.5 and 5 eV, but rises to 54 μm² per μm³ by 5 eV. The sphere's plasmon needs ε₁ near −3.5 and a small ε₂.", "From 1.37 eV to 3.08 eV, ε₁ is negative for one polarisation and positive for another, and that is the widest of several such stretches. But to count as hyperbolic it has to be larger in size than ε₂ in both, and no such range is 0.05 eV wide. Within that stretch it comes nearest at 1.81 eV, where ε is 5.1 + 16i across c and −8.0 + 24i along c.", "The remaining notes are on the crystal's structure and ground state.", "The magnetic order is undecided, since the lowest states are too close to rank with confidence.", "The magnetic order is in doubt, since the runs that ranked the orders may have filled the orbitals differently.", "An earlier run with moments ended about 35 meV per atom below the ground state that is given, in a state of the electrons that the final runs didn't find again. So the crystal's energy is probably too high by about that, and the differences between its magnetic orders are in doubt."]}, "run_times": {"this_property": ["r²SCAN single point with independent-particle optics (5 atoms, 864 k-points, 42 empty bands, spin-polarised): 7.8 min on 4 vCPUs (AMD EPYC)."]}}